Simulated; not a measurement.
{"formula": "Hf3RhCu2", "space_group": "Cmmm", "property": "plasma frequency and Fermi velocity", "method": {"name": "r²SCAN", "program": "The DFT code and BoltzTraP2 26.3.1", "known_error": "In our tests on 28 metals, its plasma frequencies missed the measured ones by 13% in the median and were mostly too high, most of all in the magnets Fe and FeSn, at 1.7 and 2.6 times the measured."}, "notes": ["BoltzTraP2 interpolated the bands from 336 irreducible k-points. The sums over the Fermi surface are at 300 K, without spin–orbit coupling. The plasma frequency is Drude's, unscreened. All electrons are taken to have one mean free path λ, which isn't calculated. Correlations that make electrons heavier are left out."], "structure": {"cell": {"a": 4.537, "b": 13.584, "c": 3.283}, "sites": [["Hf", "2a", 0, 0, 0], ["Hf", "4i", 0, 0.3331, 0], ["Rh", "2c", 0.5, 0, 0.5], ["Cu", "4j", 0, 0.1683, 0.5]], "relaxed_in": "r²SCAN", "starting_structure": "a calculated one from the Alexandria database"}, "values": {"plasma_frequency_eV": 4.16, "rms_fermi_velocity_1e5_m_per_s": 3.71, "resistivity_times_mean_free_path_1e-16_ohm_m2": 11.3, "lowest_plasma_frequency_eV": 3.41, "highest_plasma_frequency_eV": 5.01, "resistivity_times_mean_free_path_along_best_axis_1e-16_ohm_m2": 8.25, "resistivity_times_mean_free_path_along_worst_axis_1e-16_ohm_m2": 16.4}, "ground_state": {"method": "r²SCAN", "program": "dft", "energy_above_hull_meV_per_atom": 56, "magnetic_order": "none"}, "notes_on_the_results": {"notes": ["The plasma frequency is 5.01 eV along c, 3.89 along a and 3.41 along b, with a root mean square of 4.16. On their own k-mesh, these sums have 0.81 states per eV and atom at the Fermi level.", "The resistivity times λ is 8.25 × 10⁻¹⁶ Ω m² along c, 12.1 along a and 16.4 along b, with a harmonic mean of 11.3."]}, "run_times": {"this_property": ["r²SCAN single point with band energies (6 atoms, 432 k-points, bands at 132 k-points): 19 s on 4 vCPUs (Intel Xeon).", "r²SCAN single point with band energies, 2 runs (6 atoms, 432 k-points): 18 s (bands at 320 k-points) and 21 s (bands at 336 k-points) on 16 vCPUs (Intel Xeon).", "BoltzTraP2, band interpolation and Boltzmann transport, 2 runs (6 atoms, 6 bands): 4 s (336 irreducible k-points) and 5 s (132 irreducible k-points) on 4 vCPUs (AMD EPYC).", "Together these used 12 vCPU-minutes."]}}